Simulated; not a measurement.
{"formula": "Rb2Pt3S4", "space_group": "Fmmm", "property": "point defect", "of": {"defect": "Sm on Pt's site", "site": ["Pt", "8e", 0.25, 0.25, 0]}, "method": {"name": "HSE06 supercell at one k-point, with the atoms held where r²SCAN+rVV10 left them after a search in PBEsol, and corrected for its size, with the 4f electrons of Sm held in the core, as many as Sm³⁺ has", "program": "VASP 6.6.1, with our DFT code for the band gap and the permittivities, and pydefect 0.10.1 for the correction", "known_error": "This sort of defect wasn't checked systematically, but donors' levels deeper than 0.1 eV were 0.3 eV from measured ones on average, and anion vacancies' 0.5 eV; any level at which the 4f shell of Sm gains or loses an electron is missing, and so is any charge that needs one."}, "notes": ["Only the nearest neighbours are listed, so longer bonds may be left out.", "The remaining notes are on the crystal's structure and ground state.", "The gap in r²SCAN+rVV10 is typically 20 to 30% too narrow, by our tests."], "caution": "Some of these results are doubtful; see the notes after them.", "structure": {"cell": {"a": 6.344, "b": 10.894, "c": 12.715}, "sites": [["Rb", "8i", 0, 0, 0.3479], ["Pt", "4a", 0, 0, 0], ["Pt", "8e", 0.25, 0.25, 0], ["S", "16m", 0, 0.1671, 0.1172]], "relaxed_in": "r²SCAN+rVV10", "starting_structure": "a measured one from the Crystallography Open Database"}, "values": {"host_band_gap_eV": 2.37, "stable_charges": [1, 0], "transition_levels": [{"charges": "+1/0", "above_valence_band_eV": 1.56, "below_conduction_band_eV": 0.81}]}, "ground_state": {"method": "r²SCAN+rVV10", "program": "our DFT code", "energy_above_hull_meV_per_atom": 16, "magnetic_order": "none"}, "notes_on_the_results": {"notes": ["Charges from +1 to −1 were calculated, in a supercell of 54 atoms whose images lie 10.9 Å apart. There, at one mean-value k-point, away from Γ, VASP relaxed eight defect structures with PBEsol, and then, with r²SCAN+rVV10, the best at each charge that the defect held. A relaxation stops, often at its first step in the second functional, once it is predicted to gain under 4 meV more in the first or 8 meV in the second, and that gain is counted. One that runs out of steps may have up to 50 meV left. The size correction (after Kumagai and Oba) uses a static permittivity of 6.9 to 10.1 by axis. Of two sites it is on the one that is lowest at a charge of +1, by 0.46 eV in PBEsol. Its other charges were started only there, and on another site its levels may differ.", "VASP then ran HSE06 on two of the defect's structures and on the perfect cell, with the atoms held. Those are the states that were stable in r²SCAN or might become so, and the hybrid hasn't tested any other charge. The valence-band top is the perfect cell's highest level, moved by r²SCAN's step from its k-point to the true top, and the gap of 2.4 eV is HSE06's by our DFT code. These values leave out spin–orbit coupling, which narrows the ground state's gap by 0.02 eV.", "As the Fermi level rises through the gap, the defect's charge goes from +1 to 0. (+1/0) lies 1.56 eV above the valence-band top and 0.81 eV below the conduction-band bottom. No negative state was found to be stable in the gap.", "Counting from the valence-band top, the study from r²SCAN+rVV10's energies, in the same gap, has (+1/0) at 1.55 eV.", "At a charge of +1, it has 4 S at 2.70 Å and 4 Pt at 3.05 to 3.16 Å, where Pt had 4 S at 2.36 Å and 4 Pt at 3.16 Å. At a charge of 0, with one unpaired electron and 57% of the atoms' spin on one Sm, it has 4 S at 2.73 Å and 4 Pt at 3.12 to 3.20 Å, where Pt had 4 S at 2.36 Å and 4 Pt at 3.16 Å.", "The 4f electrons of Sm are held in the core, so any band edge, level or trapping that they would bring is left out. At a charge of −1 the extra electrons spread widely from each of the search's usual starting structures that settled in PBEsol, whose conduction band lies too low. So two distorted starting structures were relaxed again at a k-point where that band lies 0.19 eV higher. None gave a settled structure with those electrons localised in the gap. A DX centre isn't ruled out.", "Another form of this crystal is 1 meV per atom lower, so this one may be unstable to a distortion that this supercell can't hold."]}, "run_times": {"this_property": ["Our DFT code, r²SCAN single point, 2 runs (9 atoms): 6 s (45 k-points) and 10 s (180 k-points) on 4 vCPUs (AMD EPYC).", "Our DFT code, r²SCAN single point with band energies, 3 runs (9 atoms, 45 k-points): from 6 s (bands at 15 k-points) to 13 s (bands at 60 k-points) on 4 vCPUs (AMD EPYC), summing to 27 s.", "Our DFT code, HSE06 single point with band energies (9 atoms, 45 k-points, bands at 6 k-points): 73 s on 16 vCPUs (Intel Xeon).", "Our DFT code, r²SCAN single point with band energies (9 atoms, 5×5×5 k-mesh, bands at 4 k-points): 12 s on 4 vCPUs (Intel Xeon).", "Our DFT code, r²SCAN DFPT Γ-point phonons, permittivity and Born charges with their ground state (9 atoms, 105 k-points, further k-points of its own for the field's response): 27 s on 16 vCPUs (AMD EPYC).", "pydefect, finite-size charge corrections, 8 runs: 2 to 3 s each on 4 vCPUs (AMD EPYC), summing to 22 s.", "Its runs, timed or not, include those on the perfect crystal, and the semilocal search for the defect's structures."]}}